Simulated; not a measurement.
{"step": "Al(CH3)* → Al* + CH3*", "covered_by": "C*, 15 in the cell, or 10.7 a nm²", "face": "Al₃Ti(110)", "about": "Part of a network of reactions for the thermal atomic layer deposition of Al3Ti on itself. The slab was cut from the crystal at rev-vdW-DF2's lattice (a = 3.833, c = 8.610 Å), and is 8.1 Å thick, with its lowest 57% of atoms held and Al outermost. In rev-vdW-DF2 it had the lowest surface energy of 23 endings of 9 low-index faces that aren't polar, each in its smallest cell, at chemical potentials midway between those of the film's equilibria with its two neighbouring solids. In rev-vdW-DF2's tests of this slab with Cl, CO and an adatom, a finer k-mesh than the energies' moved an energy of adsorption by up to 0.03 eV (1.9%), a wider cell (where the site was the same) by 0.007 eV (0.5%), and more held layers by 0.07 eV (4.5%), where the percentages are of those energies' mean size.", "method": "Plane-wave PAW DFT in our DFT code. rev-vdW-DF2 made the structures and vibrations, from starts that learned potentials proposed, and r²SCAN+rVV10, optB88-vdW and RPBE are single points on those structures. optB88-vdW is close kin to rev-vdW-DF2, so their agreement shows little. RPBE has no dispersion, so it binds large fragments too weakly, to the slab and to each other. A star marks what is adsorbed. Energies are electronic, with no zero-point energy unless they say so. PET-MAD ran with D3 dispersion. The slab is Al66Ti18, with its lowest 48 atoms held, in a cell of 1.40 nm² by 25 Å, with a dipole correction. Its k-mesh is 2×2 shifted for structures and 3×3 shifted for energies, which are extrapolated from a Gaussian smearing of 0.2 eV. Each energy had a search for lower electronic states. rev-vdW-DF2's also tested for a magnet, and the other methods have spin only where it found one. In a bond or a structure the slab's atoms are marked (s) and the layer's (l), and z is from the slab's highest atom under the layer alone. Atoms count as bonded within 1.22 times the sum of their covalent radii plus 0.1 Å, and hollows of different stacking aren't told apart. Wavenumbers are with the slab held still, so by the reduced mass the stretch of a bond to one of its atoms is too low, by up to about half where that atom is much the lighter. The layer is held still too, so the stretch of a heavy atom's bond to one of its light atoms can be several times too low. The layer's copies are spectators, and whatever the equation names is added to them. Every structure has that same count, which stay whole on the slab but are arranged anew, and its energy is taken against the layer alone, as its own search arranged it, which needn't be the lowest way. What is added can squeeze the spectators into the rest of a small cell, which can cost more than on a wide face at this coverage. Only a metal atom that is added, bare or in a complex, may bond to spectators, and not if one of its ligands is their like. Any other bond to one counts as another species, and so as another step. Whether such a layer would form, or last at a process's temperature, isn't tested here. Each reactant and product is at its lowest found, in a cell of its own with the whole layer.", "the_layer_alone_in_rev-vdW-DF2": {"copies_by_their_bonds": {"C to 4 Al and 1 Ti": 6, "C to 3 Al and 1 Ti": 4, "C to 4 Al and 2 Ti": 3, "C to 5 Al and 1 Ti": 2}, "copies_under_a_slab_atom": 9, "it_rebuilds_the_face": "It moves atoms of the slab by up to about 1.7 Å."}, "search": "The learned potential PET-MAD began 18 scans and 40 guesses with the bonds half made, tried tops in 64 further arrangements of the spectators, and refined the lowest. DFT tried 2 of its lowest paths, and a lower one may exist. Moves between sites, of the spectators too, are taken to be faster than the step.", "known_errors": ["Against 15 barriers of small molecules on Ru, Rh, Ir and NiAl, derived from measurements (three are those of functionals that match molecular beams, one of them RPBE), the mean absolute error was 0.41 eV (46% of the mean size) in rev-vdW-DF2, 0.50 (55%) in r²SCAN+rVV10, 0.35 (39%) in optB88-vdW and 0.16 (18%) in RPBE. On average rev-vdW-DF2 put the 7 from the gas 0.56 eV (77%) too low, the 5 splittings on the surface 0.29 eV (31%) too low and the 3 recombinations 0.28 eV (22%) too high. In rev-vdW-DF2, 29 differences between them of over 0.2 eV (0.87 on average) were 58% off, and 86% had the right sign. So rev-vdW-DF2 missed our pass mark (0.2 eV and 25%, with differences under 50% off and 85% right in sign). RPBE met it. Trends between faces are barely tested. No measured case had a halogen, a precursor or a large ligand, or was on Mo or a silicide.", "In all 26 whole reactions that were checked against tabulated enthalpies (of metal halides, carbonyls and RuO₄), all four methods put the way from the gaseous precursor to the film too far uphill, by a mean 1.6 to 1.9 eV a molecule (47% to 57% of the mean size). Their spread doesn't show this error, and how it's shared among the steps is unknown.", "That check is of clean faces. Among spectators only two values were checked, water's binding among O on Ru and CO's barrier to burning among O on Rh (with 0.44 of a layer, against the measured 0.5), and the mean absolute error was 0.18 eV (20% of the mean size) in rev-vdW-DF2, 0.33 (37%) in r²SCAN+rVV10, 0.18 (21%) in optB88-vdW and 0.27 (30%) in RPBE. These are too few for a pass.", "A lower arrangement may exist. A fragment that is no step's reactant has seldom had such a start.", "Of 161 random states and tops on covered faces, a search twice as long from another seed found one lower by over 0.1 eV for 29 (18%), by 1.12 eV at most, and only a higher one for 25. It found one for 1 of the 2 that had none.", "In 14 random cases with no spin in the narrower cells, VASP's r²SCAN+rVV10 gave the saddles' heights over their two ends within 0.008 eV of this program's on average (1.0% of their mean size), and 0.04 eV at worst."], "outcome": "The top is a saddle that was converged on DFT's forces, with a negative curvature along its mode. DFT relaxations from its two sides gave the structures before and after it. Those could stop at 0.05 eV/Å, so either may be a shelf and no true minimum.", "top_above_the_reactants_eV": {"covered": {"rev-vdW-DF2": 0.66, "r²SCAN+rVV10": 0.63, "optB88-vdW": 0.72, "RPBE": 0.69, "range": "0.09 eV, 13% of their mean size (0.09 eV without RPBE)"}, "clean": {"rev-vdW-DF2": 1.08, "r²SCAN+rVV10": 1.27, "optB88-vdW": 1.08, "RPBE": 1.22}}, "top_above_the_products_eV": {"covered": {"rev-vdW-DF2": 0.78, "r²SCAN+rVV10": 0.83, "optB88-vdW": 0.59, "RPBE": 0.64, "range": "0.24 eV, 34% of their mean size (0.24 eV without RPBE)"}, "clean": {"rev-vdW-DF2": 0.54, "r²SCAN+rVV10": 0.61, "optB88-vdW": 0.57, "RPBE": 0.67}}, "reaction_energy_eV": {"covered": {"rev-vdW-DF2": -0.12, "r²SCAN+rVV10": -0.21, "optB88-vdW": 0.13, "RPBE": 0.06, "range": "0.34 eV, 262% of their mean size (0.34 eV without RPBE)", "signs": "differ"}, "clean": {"rev-vdW-DF2": 0.54, "r²SCAN+rVV10": 0.65, "optB88-vdW": 0.51, "RPBE": 0.55}}, "rise_of_the_top_from_the_clean_face_eV": {"rev-vdW-DF2": -1.45, "r²SCAN+rVV10": -1.72, "optB88-vdW": -1.64, "RPBE": -1.69, "range": "0.27 eV, 17% of their mean size (0.27 eV without RPBE)", "signs": "agree"}, "rates": {"about": "By transition-state theory, at kT/h over the highest in free energy of the top and the two sides, with no tunnelling, diffusion or count of equivalent paths. Where two fragments meet, a constant is per site, and is to be multiplied by both coverages. The adsorbate's atoms vibrate harmonically on a rigid slab, with imaginary modes and those under 50 cm⁻¹ raised to that, which understates the entropy of what is loosely bound. They leave out the layer's own vibrations and the entropy of its arrangements.", "°C": [200, 300, 400], "forward": {"rev-vdW-DF2_zero_point_change_to_the_top_eV": -0.03, "rev-vdW-DF2_prefactor_over_the_top_at_300_°C_per_s": "8.6e+11", "log10_rate_constant_per_s": {"rev-vdW-DF2": [5.2, 6.4, 7.2], "r²SCAN+rVV10": [5.5, 6.6, 7.4], "optB88-vdW": [4.6, 5.9, 6.8], "RPBE": [4.8, 6.0, 6.9], "range": [0.9, 0.7, 0.6], "range_without_RPBE": [0.9, 0.7, 0.6]}}, "backward": {"rev-vdW-DF2_zero_point_change_to_the_top_eV": -0.01, "rev-vdW-DF2_prefactor_over_the_top_at_300_°C_per_s": "9.1e+11", "log10_rate_constant_per_s": {"rev-vdW-DF2": [3.7, 5.1, 6.2], "r²SCAN+rVV10": [3.2, 4.7, 5.8], "optB88-vdW": [5.8, 6.9, 7.6], "RPBE": [5.3, 6.4, 7.2], "range": [2.6, 2.2, 1.8], "range_without_RPBE": [2.6, 2.2, 1.8]}}}, "in_rev-vdW-DF2": {"apart": {"Al(CH3)*": "Al to 3 Al and 1 Ti; Al to a spectator's C (×3)", "Al*": "Al to 5 Al and 1 Ti; Al to a spectator's C (×2)", "CH3*": "C to 1 Al"}, "along_the_path": {"before": {"eV_against_the_top_on_the_structures_mesh": -0.66, "parting_Al1–C2_Å": 1.96, "bonded": "Al to 3 Al and 1 Ti; Al to a spectator's C (×3)"}, "top": {"eV_against_the_top_on_the_structures_mesh": 0.0, "parting_Al1–C2_Å": 2.55, "bonded": "Al to 3 Al and 1 Ti; C to 1 Al; Al to a spectator's C (×3)"}, "after": {"eV_against_the_top_on_the_structures_mesh": -0.25, "parting_Al1–C2_Å": 3.57, "bonded": "Al to 2 Al and 1 Ti; C to 1 Al; Al to a spectator's C (×3)"}}, "at_the_top": {"bonds_to_the_slab_Å": {"Al1–Al(s)": [2.56, 2.65, 2.79], "Al1–Ti(s)": [2.73], "C2–Al(s)": [2.06]}, "own_bonds_Å": {"Al1–C2": 2.55, "C2–H3": 1.1, "C2–H4": 1.13, "C2–H5": 1.1}, "bader_charge_e": "not given, as its basins were doubtful", "work_function_eV": {"the_layer_alone": 4.18, "with_it": 3.85}, "wavenumbers_cm-1": "111 126 181 305 359 410 433 565 584 1234 1336 1400 2716 2921 2982", "to_the_nearest_spectators_Å": ["Al1–C(l) 1.96", "Al1–C(l) 1.99", "Al1–C(l) 2.03"], "structure_Å": "Al1 0.00 0.00 0.42; C2 0.33 -2.09 1.84; H3 1.26 -2.52 2.25; H4 0.38 -1.03 2.23; H5 -0.52 -2.52 2.40; Ti(s) -1.94 0.94 -1.25; Al(s) 0.44 -0.43 -2.16; Al(s) 0.00 -2.75 -0.08; Al(s) 1.43 2.02 -0.25; C(l) -1.00 -1.09 -0.87; C(l) 1.75 0.05 -0.52; C(l) -0.59 1.92 0.12"}}, "doubts": ["Some of these results are doubtful; see the notes after them."], "notes_on_the_results": {"doubts": ["Al(CH3)*, with the layer, moves an atom of the slab by about 2.15 Å, so it doesn't simply lie on the face as that was cut.", "Al*, with the layer, moves an atom of the slab by about 1.62 Å, so it doesn't simply lie on the face as that was cut.", "CH3*, with the layer, moves an atom of the slab by about 2.07 Å, so it doesn't simply lie on the face as that was cut.", "On a rigid slab the saddle has no imaginary mode, so its lowest one is left out of the rates.", "The top, with the layer, moves an atom of the slab by about 2.26 Å, so it doesn't simply lie on the face as that was cut."]}, "run_times": ["a search for a fragment's layers with the learned potential PET-MAD (108 atoms): 3,898 s on 16 vCPUs (AMD EPYC).", "anneals by molecular dynamics, and relaxations with a learned potential, and not DFT (99 atoms): 114 s on one shared H100.", "relaxations with a learned potential, and not DFT (99 atoms): 2 s on one shared H100.", "rev-vdW-DF2 relaxation of a slab in our DFT code, 5 runs (99 atoms): 74 to 125 s each on 16 vCPUs (AMD EPYC).", "rev-vdW-DF2 single point on a slab in our DFT code, with a search for lower electronic states, 4 runs (99 to 104 atoms): 22 to 654 s each on 16 vCPUs (AMD EPYC, Intel Xeon).", "a search for a fragment's poses with the learned potential PET-MAD (89 atoms): 112 s on 16 vCPUs (AMD EPYC).", "a search for a step's saddles with the learned potential PET-MAD, 2 runs (89 to 104 atoms): 1,010 to 2,602 s each on 16 vCPUs (Intel Xeon).", "a search for a fragment's poses among spectators with the learned potential PET-MAD (104 atoms): 1,022 s on 16 vCPUs (AMD EPYC).", "rev-vdW-DF2 search for a saddle and its ends in our DFT code, with the learned potential PET-MAD choosing the steps (104 atoms): 1,393 s on 16 vCPUs (Intel Xeon).", "r²SCAN+rVV10 single point on a slab in our DFT code, with a search for lower electronic states, 2 runs (99 to 104 atoms): 179 to 268 s each on 16 vCPUs (Intel Xeon).", "optB88-vdW single point on a slab in our DFT code, with a search for lower electronic states, 2 runs (99 to 104 atoms): 38 to 45 s each on 16 vCPUs (AMD EPYC).", "RPBE single point on a slab in our DFT code, with a search for lower electronic states, 2 runs (99 to 104 atoms): 45 to 88 s each on 16 vCPUs (AMD EPYC, Intel Xeon).", "rev-vdW-DF2 force constants of an adsorbate by finite differences in our DFT code (104 atoms): 400 s on 16 vCPUs (AMD EPYC)."]}